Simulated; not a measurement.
{"formula": "Cs4PbBr6", "space_group": "R-3c", "property": "the optical frequencies, with the atoms that move in each", "method": {"name": "lattice dynamics at Γ, starting from the crystal as relaxed in revPBE+D3", "program": "our DFT code", "run_in": "revPBE+D3", "as_run": ["Our DFT code calculated the vibrations at Γ by perturbation theory in revPBE+D3, for the relaxed crystal."], "in_general": "The harmonic frequencies at the zone centre of the primitive cell are calculated in the ground state's own method and magnetic order, for a metal or an insulator. They leave out the longitudinal shift, anharmonicity and the rest of the zone, so they can't show that a crystal is stable. Against 15 or more crystals' measurements, r²SCAN's and HSE06's highest frequency was typically 2 or 3% off, more if soft. Our DFT code gives the force constants, or VASP the forces on displaced atoms, from which our own scripts take them. The scripts impose the crystal's symmetry and the acoustic sum rule, and find the modes."}, "notes": ["Our DFT code calculated the vibrations at Γ by perturbation theory in revPBE+D3, for the relaxed crystal."], "caution": "Some of these results are doubtful; see the notes after them.", "values": {"lowest_optical_vibration_at_Γ_in_cm⁻¹": 17, "highest_vibration_at_Γ_without_the_longitudinal_shift_in_cm⁻¹": 118}, "structure": {"cell": {"a": 13.881, "c": 17.53}, "sites": [["Cs", "6a", 0, 0, 0.25], ["Cs", "18e", 0.3757, 0, 0.25], ["Pb", "6b", 0, 0, 0], ["Br", "36f", 0.0303, 0.1931, 0.3986]], "relaxed_in": "revPBE+D3", "starting_structure": "a measured one from the Crystallography Open Database"}, "notes_on_the_results": {"notes": ["Optical vibrations at Γ in cm⁻¹, each with the element that has the largest share of its kinetic energy: 17 (×2, 66% Cs), 32 (×2, 43% Br), 33 (83% Cs), 35 (39% Pb), 35 (51% Cs), 36 (×2, 61% Cs), 37 (×2, 86% Cs), 38 (79% Cs), 40 (×2, 95% Cs), 40 (58% Br), 42 (50% Br), 44 (×2, 59% Cs), 45 (×2, 72% Cs), 48 (54% Cs), 49 (67% Br), 50 (60% Br), 52 (×2, 48% Br), 53 (84% Br), 54 (×2, 79% Cs), 57 (×2, 80% Br), 59 (58% Cs), 60 (70% Br), 60 (×2, 87% Br), 63 (×2, 61% Br), 64 (×2, 65% Br), 68 (×2, 86% Br), 68 (84% Cs), 71 (×2, 94% Br), 75 (×2, 72% Br), 77 (×2, 77% Br), 79 (57% Br), 81 (99% Br), 81 (98% Br), 86 (×2, 51% Pb), 87 (54% Cs), 93 (35% Pb), 95 (50% Br), 97 (×2, 99% Br), 102 (×2, 56% Br), 103 (×2, 97% Br), 116 (99% Br), 118 (100% Br). In a polar crystal these are the transverse frequencies.", "The lowest frequency is too near zero to tell whether the crystal would distort, since for such a vibration a real one under 20 cm⁻¹ can't be told from an imaginary one.", "Each element's frequency in cm⁻¹, if one of its atoms moved in every primitive cell, all in step, with the other atoms held, as a root mean square over sites and directions: Cs 50, Pb 69 and Br 73. The root mean square of all the frequencies at Γ, with the three acoustic ones as zero, is 65 cm⁻¹."], "on_the_method": {"caveats": ["The lowest frequency is too near zero to tell whether the crystal would distort, since for such a vibration a real one under 20 cm⁻¹ can't be told from an imaginary one."]}}, "run_times": {"this_calculation": ["Our DFT code, revPBE+D3 DFPT Γ-point phonons with their ground state (22 atoms, 3×3×3 k-mesh): 40 s on 16 vCPUs (AMD EPYC)."]}}